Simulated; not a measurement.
{"formula": "Cu2TiSe3", "space_group": "C2/m", "property": "point defect", "of": {"defect": "interstitial Se"}, "method": {"name": "HSE06 supercell at one k-point, with the atoms held where r²SCAN left them after a search in PBEsol, and corrected for its size", "program": "VASP 6.6.1, with our DFT code for the band gap and the permittivities, and pydefect 0.10.1 for the correction"}, "notes": ["VASP then ran HSE06 on one of the defect's structures and on the perfect cell, with the atoms held. Those are the states that were stable in r²SCAN or might become so, and the hybrid hasn't tested any other charge. The valence-band top is the perfect cell's highest level, moved by r²SCAN's step from its k-point to the true top, and the gap of 0.8 eV is HSE06's by our DFT code.", "Only its likeliest places were calculated, so a lower one may have been missed. Only the nearest neighbours are listed, so longer bonds may be left out.", "The remaining notes are on the crystal's structure and ground state.", "r²SCAN puts Cu's and Ag's filled d levels too high, so such a compound's gap is typically 0.6 to 1.1 eV too narrow, and can close."], "caution": "Some of these results are doubtful; see the notes after them.", "values": {"host_band_gap_eV": 0.84, "stable_charges": [0], "further_charges_may_be_stable": true, "transition_levels": []}, "structure": {"cell": {"a": 18.724, "b": 3.758, "c": 6.691, "beta": 95.09}, "sites": [["Cu", "4i", 0.0418, 0, 0.1635], ["Cu", "4i", 0.2898, 0, 0.5626], ["Ti", "4i", 0.3532, 0, 0.9427], ["Se", "4i", 0.0901, 0, 0.8431], ["Se", "4i", 0.2448, 0, 0.2107], ["Se", "4i", 0.4172, 0, 0.6409]], "relaxed_in": "r²SCAN", "starting_structure": "a calculated one, made by putting other elements into a structure from the Materials Project or the Crystallography Open Database and relaxing it with the learned potential PET-OMat"}, "ground_state": {"method": "r²SCAN", "program": "our DFT code", "energy_above_hull_meV_per_atom": 0, "magnetic_order": "none"}, "notes_on_the_results": {"notes": ["Charges from 0 to −2 were calculated, in a supercell of 48 atoms whose images lie 10.1 Å apart. There, at one mean-value k-point, away from Γ, VASP relaxed ten defect structures with PBEsol, and then, with r²SCAN, the best at each charge that the defect held. A relaxation stops, often at its first step in the second functional, once it is predicted to gain under 4 meV more in the first or 8 meV in the second, and that gain is counted. One that runs out of steps may have up to 50 meV left. The size correction (after Kumagai and Oba) uses a static permittivity of 12 to 31 by axis, from our DFT code's perturbation theory with r²SCAN. That functional gives this crystal a direct gap of only 0.47 eV, so the permittivity is a rough one, from a coarse k-mesh that avoids the points of high symmetry.", "The defect is neutral at every Fermi level, with no level found in the gap. No positive state was found to be stable in the gap. No negative state was found to be stable in the gap.", "Counting from the valence-band top, the study from r²SCAN's energies, in the same gap, has no level in the gap.", "At a charge of 0, it has 1 Se at 2.35 Å, 2 Cu at 2.36 to 2.70 Å and 2 Ti at 2.48 Å, and one Cu atom has moved 1.7 Å away from it.", "No run was made at a positive charge, since the search stops where PBEsol shows no level of the defect's own for more holes, so such a state isn't ruled out."], "on_the_method": {"known_error": "This sort of defect wasn't checked systematically, but donors' levels deeper than 0.1 eV were 0.3 eV from measured ones on average, and anion vacancies' 0.5 eV."}}, "run_times": {"this_property": ["Our DFT code, r²SCAN single point (12 atoms, 36 k-points): 9 s on 4 vCPUs (Intel Xeon).", "Our DFT code, HSE06 single point with band energies (12 atoms, 80 k-points, bands at 4 k-points): 4.3 min on 16 vCPUs (AMD EPYC).", "Our DFT code, HSE06 single point (12 atoms, 80 k-points): 3.1 min on 16 vCPUs (AMD EPYC).", "Our DFT code, r²SCAN single point with band energies (12 atoms, 135 k-points, bands at 4 k-points): 23 s on 4 vCPUs (Intel Xeon).", "Our DFT code, r²SCAN DFPT permittivity and Born charges with their ground state (12 atoms, 36 k-points): 3.6 min on 16 vCPUs (AMD EPYC).", "Our DFT code, r²SCAN DFPT Γ-point phonons with their ground state (12 atoms, 36 k-points): 16 min on 16 vCPUs (AMD EPYC).", "pydefect, finite-size charge corrections, 5 runs: 3 s each on 4 vCPUs (AMD EPYC), summing to 15 s.", "Its runs, timed or not, include those on the perfect crystal, and the semilocal search for the defect's structures."]}}